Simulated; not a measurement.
{"formula": "CsSmMnSe3", "space_group": "Cmcm", "property": "shifts of the vibrations at Γ with pressure", "method": {"name": "harmonic modes at Γ, from force constants by displacements in r²SCAN+rVV10, in cells with 2% less and more volume, with the shape and atoms relaxed, in the same magnetic order", "program": "Our DFT code, with our own scripts for the modes and their slopes", "known_error": "We haven't tested a magnet's slopes against measurement, but in 14 insulators without moments, half of 62 measured slopes, all under 10 cm⁻¹ per GPa, were met within 0.4."}, "notes": ["A Grüneisen parameter is −d ln ν/d ln V, and a slope is that times the frequency over the bulk modulus, both at zero pressure and 0 K.", "Under 50 cm⁻¹ neither a Grüneisen parameter nor a slope counts as a value, since a small error in the forces can change them much.", "In our tests, two codes' Grüneisen parameters differed by up to 0.15 for lines above 170 cm⁻¹, and mostly by up to 0.4 for those from 90 to 150, and none under 90 was compared. For a line near 90 cm⁻¹ that pressure softens fast, they were −5.9 and −4.4.", "Polar modes are taken at their transverse frequencies.", "The magnetic order lowers the symmetry, and so splits some lines. Their means are given.", "Our tests of these vibrations against measurement had no crystal with a partly filled 4f shell in the core.", "The remaining notes are on the crystal's structure and ground state.", "Sm is calculated as trivalent, with its 4f electrons held in the core, so their moment and levels are left out. Its PAW file is pslibrary's, regenerated with an added f projector that was set by agreement with VASP.", "Sm's empty 4f level may really lie below the conduction band, and narrow the gap.", "Without a U, the gap in r²SCAN+rVV10 of a compound with moments on an open d shell can be several times too narrow.", "r²SCAN+rVV10 can choose the wrong magnetic order, or give one to a crystal that really has none."], "structure": {"cell": {"a": 4.231, "b": 15.733, "c": 11.189}, "sites": [["Cs", "4c", 0, 0.2606, 0.25], ["Sm", "4a", 0, 0, 0], ["Mn", "4c", 0, 0.5403, 0.25], ["Se", "4c", 0, 0.947, 0.25], ["Se", "8f", 0, 0.3786, 0.5593]], "relaxed_in": "r²SCAN+rVV10", "starting_structure": "a measured one from the Crystallography Open Database"}, "values": {"highest_mode_slope_cm-1_per_GPa": 4.0, "highest_mode_gruneisen_parameter": 0.4, "least_gruneisen_parameter_of_modes_from_50_cm-1": 0.39, "modes": [{"frequency_cm-1": 35, "symmetry": "B1u", "allowed_in": "infrared", "gruneisen_parameter": null, "slope_cm-1_per_GPa": null, "kinetic_energy_and_motion": "Cs 39%, Sm 32%, Se 27%"}, {"frequency_cm-1": 47, "symmetry": "B1g", "allowed_in": "Raman", "gruneisen_parameter": null, "slope_cm-1_per_GPa": null, "kinetic_energy_and_motion": "Cs 90%"}, {"frequency_cm-1": 47, "symmetry": "B3g", "allowed_in": "Raman", "gruneisen_parameter": null, "slope_cm-1_per_GPa": null, "kinetic_energy_and_motion": "Cs 98%"}, {"frequency_cm-1": 48, "symmetry": "Ag", "allowed_in": "Raman", "gruneisen_parameter": null, "slope_cm-1_per_GPa": null, "kinetic_energy_and_motion": "Cs 49%, Se 32%, Mn 19%"}, {"frequency_cm-1": 56, "symmetry": "Au", "allowed_in": "neither Raman nor infrared", "gruneisen_parameter": 0.5, "slope_cm-1_per_GPa": 1.2, "kinetic_energy_and_motion": "Sm 57%, Se 43%"}, {"frequency_cm-1": 57, "symmetry": "B1u", "allowed_in": "infrared", "gruneisen_parameter": 2.9, "slope_cm-1_per_GPa": 6.4, "kinetic_energy_and_motion": "Cs 38%, Sm 30%, Se 30%"}, {"frequency_cm-1": 57, "symmetry": "B3u", "allowed_in": "infrared", "gruneisen_parameter": 3.0, "slope_cm-1_per_GPa": 6.6, "kinetic_energy_and_motion": "Cs 75%"}, {"frequency_cm-1": 74, "symmetry": "B2u", "allowed_in": "infrared", "gruneisen_parameter": 1.5, "slope_cm-1_per_GPa": 4.5, "kinetic_energy_and_motion": "Cs 35%, Se 30%, Sm 27%"}, {"frequency_cm-1": 81, "symmetry": "Ag", "allowed_in": "Raman", "gruneisen_parameter": 2.2, "slope_cm-1_per_GPa": 7.1, "kinetic_energy_and_motion": "Cs 50%, Se 34%, Mn 16%"}, {"frequency_cm-1": 82, "symmetry": "B1g", "allowed_in": "Raman", "gruneisen_parameter": 1.0, "slope_cm-1_per_GPa": 3.3, "kinetic_energy_and_motion": "Se 53%, Mn 38%"}, {"frequency_cm-1": 82, "symmetry": "B2u", "allowed_in": "infrared", "gruneisen_parameter": 2.2, "slope_cm-1_per_GPa": 7.1, "kinetic_energy_and_motion": "Cs 41%, Se 38%, Mn 18%"}, {"frequency_cm-1": 84, "symmetry": "B3g", "allowed_in": "Raman", "gruneisen_parameter": 0.7, "slope_cm-1_per_GPa": 2.3, "kinetic_energy_and_motion": "Se 71%, Mn 28%"}, {"frequency_cm-1": 93, "symmetry": "B3u", "allowed_in": "infrared", "gruneisen_parameter": 0.5, "slope_cm-1_per_GPa": 1.7, "kinetic_energy_and_motion": "Se 50%, Mn 30%, Sm 19%"}, {"frequency_cm-1": 105, "symmetry": "B1u", "allowed_in": "infrared", "gruneisen_parameter": 0.5, "slope_cm-1_per_GPa": 2.0, "kinetic_energy_and_motion": "Se 50%, Sm 37%"}, {"frequency_cm-1": 118, "symmetry": "B2u", "allowed_in": "infrared", "gruneisen_parameter": 1.2, "slope_cm-1_per_GPa": 5.7, "kinetic_energy_and_motion": "Sm 76%"}, {"frequency_cm-1": 124, "symmetry": "B2g", "allowed_in": "Raman", "gruneisen_parameter": 0.7, "slope_cm-1_per_GPa": 3.2, "kinetic_energy_and_motion": "Se 100%"}, {"frequency_cm-1": 125, "symmetry": "Au", "allowed_in": "neither Raman nor infrared", "gruneisen_parameter": 0.8, "slope_cm-1_per_GPa": 4.0, "kinetic_energy_and_motion": "Se 57%, Sm 43%"}, {"frequency_cm-1": 126, "symmetry": "B3u", "allowed_in": "infrared", "gruneisen_parameter": 0.8, "slope_cm-1_per_GPa": 4.0, "kinetic_energy_and_motion": "Se 59%, Sm 40%"}, {"frequency_cm-1": 126, "symmetry": "B1g", "allowed_in": "Raman", "gruneisen_parameter": 0.6, "slope_cm-1_per_GPa": 2.9, "kinetic_energy_and_motion": "Se 98%"}, {"frequency_cm-1": 142, "symmetry": "B3g", "allowed_in": "Raman", "gruneisen_parameter": 0.8, "slope_cm-1_per_GPa": 4.4, "kinetic_energy_and_motion": "Se 98%"}, {"frequency_cm-1": 146, "symmetry": "B1u", "allowed_in": "infrared", "gruneisen_parameter": 0.7, "slope_cm-1_per_GPa": 4.1, "kinetic_energy_and_motion": "Se 47%, Sm 47%"}, {"frequency_cm-1": 147, "symmetry": "Ag", "allowed_in": "Raman", "gruneisen_parameter": 0.6, "slope_cm-1_per_GPa": 3.4, "kinetic_energy_and_motion": "Se 99%"}, {"frequency_cm-1": 152, "symmetry": "B2u", "allowed_in": "infrared", "gruneisen_parameter": 0.6, "slope_cm-1_per_GPa": 3.8, "kinetic_energy_and_motion": "Se 95%"}, {"frequency_cm-1": 159, "symmetry": "Ag", "allowed_in": "Raman", "gruneisen_parameter": 0.6, "slope_cm-1_per_GPa": 3.9, "kinetic_energy_and_motion": "Se 93%"}, {"frequency_cm-1": 167, "symmetry": "B1u", "allowed_in": "infrared", "gruneisen_parameter": 1.6, "slope_cm-1_per_GPa": 10.8, "kinetic_energy_and_motion": "Se 76%, Sm 23%"}, {"frequency_cm-1": 170, "symmetry": "B2u", "allowed_in": "infrared", "gruneisen_parameter": 0.52, "slope_cm-1_per_GPa": 3.5, "kinetic_energy_and_motion": "Sm 57%, Se 43%"}, {"frequency_cm-1": 179, "symmetry": "B3g", "allowed_in": "Raman", "gruneisen_parameter": 0.98, "slope_cm-1_per_GPa": 6.9, "kinetic_energy_and_motion": "Se 100%"}, {"frequency_cm-1": 191, "symmetry": "B1g", "allowed_in": "Raman", "gruneisen_parameter": 0.73, "slope_cm-1_per_GPa": 5.5, "kinetic_energy_and_motion": "Mn 58%, Se 42%; stretches Mn–Se"}, {"frequency_cm-1": 193, "symmetry": "B3u", "allowed_in": "infrared", "gruneisen_parameter": 0.75, "slope_cm-1_per_GPa": 5.7, "kinetic_energy_and_motion": "Mn 59%, Se 41%; stretches Mn–Se"}, {"frequency_cm-1": 212, "symmetry": "Ag", "allowed_in": "Raman", "gruneisen_parameter": 0.46, "slope_cm-1_per_GPa": 3.8, "kinetic_energy_and_motion": "Mn 59%, Se 41%; stretches Mn–Se"}, {"frequency_cm-1": 229, "symmetry": "B2u", "allowed_in": "infrared", "gruneisen_parameter": 0.39, "slope_cm-1_per_GPa": 3.5, "kinetic_energy_and_motion": "Mn 52%, Se 40%; stretches Mn–Se"}, {"frequency_cm-1": 251, "symmetry": "B1u", "allowed_in": "infrared", "gruneisen_parameter": 0.42, "slope_cm-1_per_GPa": 4.1, "kinetic_energy_and_motion": "Mn 67%, Se 29%; stretches Mn–Se"}, {"frequency_cm-1": 255, "symmetry": "B3g", "allowed_in": "Raman", "gruneisen_parameter": 0.4, "slope_cm-1_per_GPa": 4.0, "kinetic_energy_and_motion": "Mn 70%, Se 30%; stretches Mn–Se"}], "bulk_modulus_GPa": 25, "percent_change_of_axes_for_1_percent_of_volume": {"a": 0.24, "b": 0.56, "c": 0.2}}, "ground_state": {"method": "r²SCAN+rVV10", "program": "our DFT code", "energy_above_hull_meV_per_atom": 0, "magnetic_order_without_4f_moments": "antiferromagnetic"}, "notes_on_the_results": {"notes": ["A separate calculation of its harmonic spectrum, by frozen waves, found no imaginary mode at its own wavevectors."]}, "run_times": {"this_property": ["Our DFT code, r²SCAN+rVV10 relaxation in a fixed cell, 7 runs (24 atoms, 60 k-points, spin-polarised): from 51 s (1 step) to 2.6 min (5 steps) on 16 vCPUs (AMD EPYC), summing to 12 min.", "Our DFT code, r²SCAN+rVV10 finite-difference Γ-point phonons with their ground state, 3 runs (24 atoms, 24 k-points, spin-polarised): 60 to 62 min each on 16 vCPUs (Intel Xeon), summing to 3.0 h.", "Together these used 51 vCPU-hours."]}}